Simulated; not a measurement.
{"material": "amorphous Ge₅₀Se₂₇Te₂₃", "nominal_atomic_percent": {"Ge": 50.0, "Se": 27.0, "Te": 23.0}, "how_its_cells_were_made": "A learned potential (a NEP) cooled 6 melts of about 100 atoms (starting temperature 1200 K) at 0.7 K/ps, under 0.3 GPa, and another, PET-MAD, annealed them. VASP, in r²SCAN+rVV10 without spin, then relaxed each glass's atoms and volume at 0 K. The melts were cooled under a load, which was chosen to bring six trial glasses near their measured densities. So fast a quench leaves more disorder than a real glass has, and the composition may really crystallise or unmix.", "cell": "Number 3 of 6. One cell's values scatter about the glass's.", "atoms_in_the_cell": {"Ge": 50, "Se": 27, "Te": 23}, "structure": {"method": "A learned potential's quench, last relaxed in r²SCAN+rVV10 by our DFT code.", "cubic_cell_side_angstrom": 14.034, "positions_angstrom": {"Ge": [[0.92, 3.62, 3.2], [12.69, 8.69, 12.49], [9.67, 13.21, 7.82], [7.87, 10.42, 12.2], [2.61, 0.08, 3.27], [7.58, 12.59, 4.89], [3.08, 9.37, 5.45], [12.56, 12.3, 3.12], [9.96, 13.91, 12.33], [8.25, 8.32, 2.48], [5.38, 1.89, 10.58], [8.79, 1.19, 0.1], [3.02, 4.99, 13.69], [6.32, 13.64, 2.21], [13.49, 13.42, 5.99], [10.49, 5.6, 4.92], [10.07, 3.98, 2.99], [8.61, 13.96, 10.11], [1.42, 8.09, 10.52], [12.87, 6.27, 11.23], [0.9, 2.58, 8.08], [13.62, 8.23, 2.71], [12.79, 1.18, 3.99], [5.12, 13.68, 12.12], [13.46, 4.54, 1.44], [12.58, 5.62, 7.86], [5.31, 8.06, 10.97], [6.08, 10.7, 8.06], [6.02, 3.0, 6.3], [3.3, 11.06, 1.86], [4.89, 9.68, 3.43], [8.94, 6.77, 8.84], [8.56, 2.05, 3.57], [7.13, 3.17, 0.25], [5.28, 4.38, 10.6], [8.96, 6.42, 11.41], [12.34, 10.78, 13.86], [4.03, 11.22, 12.16], [4.34, 6.87, 8.36], [3.96, 5.71, 4.79], [0.41, 6.15, 6.09], [1.63, 1.8, 13.08], [13.01, 9.89, 8.19], [4.23, 1.2, 4.93], [3.84, 13.67, 7.98], [1.07, 12.66, 10.38], [2.15, 10.73, 13.72], [6.42, 5.43, 3.68], [12.74, 13.49, 9.96], [11.06, 3.02, 10.17]], "Se": [[3.84, 13.43, 1.24], [3.87, 2.64, 13.54], [0.7, 1.34, 2.28], [11.63, 7.39, 9.31], [11.74, 2.82, 1.63], [11.86, 10.07, 2.14], [13.37, 4.15, 9.7], [8.17, 1.65, 5.87], [5.73, 1.35, 8.16], [3.25, 3.89, 3.22], [10.34, 12.06, 13.88], [2.38, 7.4, 4.03], [11.78, 11.78, 5.38], [5.58, 9.52, 13.12], [2.33, 0.94, 6.47], [7.17, 10.58, 3.15], [6.59, 12.67, 10.36], [12.26, 6.56, 1.4], [13.57, 3.33, 5.09], [7.05, 13.41, 13.87], [13.77, 10.04, 10.63], [10.59, 4.44, 7.03], [9.44, 0.19, 2.34], [8.28, 11.25, 6.91], [12.03, 1.11, 11.73], [6.36, 2.23, 2.51], [0.52, 4.24, 13.32]], "Te": [[6.55, 5.14, 8.39], [2.07, 1.31, 10.23], [9.36, 8.34, 13.17], [4.89, 12.59, 5.51], [7.66, 9.11, 9.72], [1.26, 8.2, 7.62], [5.48, 8.45, 6.41], [1.19, 8.31, 13.61], [3.4, 9.96, 9.91], [1.36, 11.76, 3.65], [8.6, 5.24, 1.31], [12.16, 7.63, 5.09], [8.22, 7.0, 5.1], [10.89, 11.61, 9.65], [0.25, 12.54, 13.68], [3.05, 4.76, 7.12], [8.06, 2.41, 10.9], [12.42, 1.06, 7.86], [10.81, 4.72, 12.34], [0.94, 11.9, 7.68], [6.58, 5.8, 12.44], [5.66, 7.47, 1.98], [2.9, 5.46, 10.91]]}}, "density": {"method": "The volume that VASP's r²SCAN+rVV10 gave after the learned potential's quench.", "known_error": "It was about 4% under the measured density in 32 chalcogenide glasses and films.", "g_per_cm3": 5.23}, "thermal_conductivity": {"method": "Calculated by the harmonic theory of Allen and Feldman, in r²SCAN+rVV10 without spin, by our plane-wave PAW DFT code. That relaxed the cell's atoms again at its volume, to 0.003 eV/Å, and found its force constants by perturbation theory, at 300 eV and Γ. They were interpolated to 4×4×4 wavevectors, with the long-ranged forces of the Born charges. A mode's diffusivity sums its couplings to the others by the heat flux, and we gave that sum's delta function a Gaussian's standard deviation of 0.37 meV, which is four spacings of the lower half of the modes. The modes have Bose–Einstein statistics, and the structure is frozen at every temperature. Anharmonicity, the long free paths of sound waves, any electrons' heat and a film's interfaces are left out.", "known_error": "It usually reads low, and it failed its check on changes. For about 35 chalcogenide glasses and films at room temperature, it gave a median of about 0.75 of the measured value, and 0.6 to 1.15 for eight in ten. Most bulk selenides read about 0.7, as did Ge₂Sb₂Te₅, the best-measured film, while one laboratory's films and two Te-rich glasses mostly read high. It followed the changes among bulk Ge–Ga–Se glasses, but among like tellurides it did worse than assuming none. Other temperatures are unchecked, and many such glasses soften or crystallise below 600 K.", "at_300_k_w_per_m_k": 0.21, "along_x_y_and_z_at_300_k_w_per_m_k": [0.212, 0.213, 0.207], "by_temperature_w_per_m_k": {"100 K": 0.189, "150 K": 0.202, "200 K": 0.206, "250 K": 0.209, "300 K": 0.21, "400 K": 0.212, "500 K": 0.212, "600 K": 0.213}}, "dielectric_response": {"method": "Perturbation theory in r²SCAN+rVV10 by our DFT code, on one shifted k-point, with the ions' part from the harmonic modes at Γ. One soft mode can dominate that part in a cell.", "known_error": "These weren't checked against measurements, and defect levels in a quenched cell's gap can inflate them. In 99 chalcogenide cells the electronic constant was a median 6% above that of a method in VASP, and the static one 9%. In this cell, the program warned that the k-points may be too few for this response.", "electronic_dielectric_constant": 16.3, "static_dielectric_constant": 52.5, "mean_born_charges_e": {"Ge": 2.44, "Se": -2.49, "Te": -2.37}}, "run_times": ["r²SCAN+rVV10 relaxation, perturbation theory with a field and Allen–Feldman sums in our DFT code (100 atoms): 1,200 s on 16 vCPUs (AMD EPYC)."]}